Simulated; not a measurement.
{"formula": "Rh2MnGe", "space_group": "I4/mmm", "property": "relaxed structure and ground state", "method": {"name": "rVV10", "program": "VASP 6.6.1", "in_general": "The crystal is relaxed with density functional theory in VASP, a plane-wave PAW code, using rVV10, a nonlocal van der Waals functional, with spin. DFT starts from a learned potential's guess (PET-MAD or PET-OMat) where that lies near the starting structure, and from the starting structure too where the guess goes far. A few collinear magnetic orders are tried wherever a moment survives, and the relaxation keeps the starting symmetry unless such an order lowers it. All this is at 0 K, for perfectly ordered crystals, without zero-point energy, spin–orbit coupling or a Hubbard U. VASP gives the energies, forces and stresses, and our own optimiser moves the atoms and the cell, with the stress corrected for the finite cutoff.", "caveats": ["This functional's exchange is a GGA's, which makes a magnetic insulator's gap far too narrow, or closes it. In our test rev-vdW-DF2 gave NiCl₂ 1.0 eV, where HSE06 gave 4.2."]}, "notes": ["This functional's exchange is a GGA's, which makes a magnetic insulator's gap far too narrow, or closes it. In our test rev-vdW-DF2 gave NiCl₂ 1.0 eV, where HSE06 gave 4.2."], "structure": {"cell": {"a": 4.07, "c": 6.872}, "sites": [["Rh", "4d", 0, 0.5, 0.25], ["Mn", "2a", 0, 0, 0], ["Ge", "2b", 0, 0, 0.5]], "relaxed_in": "rVV10", "starting_structure": "a calculated one from the Materials Project", "before_relaxation": {"space_group": "Fm-3m", "cell": {"a": 6.041}, "sites": [["Rh", "8c", 0.25, 0.25, 0.25], ["Mn", "4a", 0, 0, 0], ["Ge", "4b", 0.5, 0.5, 0.5]]}}, "values": {"volume_Å3_per_atom": 14.23, "density_g_per_cm3": 9.73, "formation_energy_eV_per_atom": -0.358, "band_gap_eV": 0.0, "magnetic_order": "antiferromagnetic", "net_spin_moment_μB_per_formula_unit": 0.0, "largest_atomic_spin_moment_μB": 3.49}, "notes_on_the_results": {"notes": ["Relaxed Rh₂MnGe: space group I4/mmm, 4 atoms in the primitive cell, 14.23 Å³ per atom, 9.73 g/cm³", "The crystal began in space group Fm-3m with 4 atoms in the primitive cell, and lost some of that symmetry.", "Neighbours: Rh has 4 Mn at 2.66 Å, 4 Ge at 2.66 Å and 4 Rh at 2.88 Å [cuboctahedron]. Mn has 8 Rh at 2.66 Å and 4 Ge at 2.88 Å [cuboctahedron]. Ge has 8 Rh at 2.66 Å and 4 Mn at 2.88 Å [cuboctahedron].", "Formation energy: −0.358 eV per atom, from fcc Rh (space group Fm-3m), antiferromagnetic γ-Mn (space group I4/mmm, not its usual form) and Ge (space group Fd-3m).", "Magnetism: antiferromagnetic, with no net moment. Spins are parallel out to 4.07 Å, and opposed in all of the Mn–Mn pairs at 4.48 Å and in none at 5.76 Å. The spins form alternating (001) layers, 3.4 Å apart. In the usual cubic axes of the undistorted crystal, they are (100) layers. The moments within atomic spheres, whose radii are about 0.4 of each atom's shortest bond and so grow with it, are Mn ±3.49, Ge ±0.05 μB.", "This is the lowest state found from six collinear starts. On the structure relaxed from parallel spins, rougher runs with fewer k-points give the states these energies in meV per Mn, by the share of Mn–Mn pairs that are opposed: parallel, 0; 1/4 at 4.33 Å and half at 6.12 Å, +48; 2/3 at 4.33 Å and 1/3 at 6.12 Å, +69; this order (2/3 at 4.33 Å and none at 6.12 Å), +76. With each relaxed and with the full k-points, this state lies 60 meV per Mn below parallel spins. The list leaves out further states, from +83 up.", "This order ends lower than in the list, after a relaxation that strains the crystal by up to 11.6%.", "A start with parallel spins that is relaxed from this order's structure ends 46 meV per Mn above it. So the larger difference holds a change of structure, and isn't counted as a coupling of the spins.", "Band gap (rVV10): none, so it is a metal. Its electrons could fill whole bands, but these overlap the next by at least 0.92 eV. The density of states at the Fermi level, averaged over about 0.1 eV, is 0.28 per eV per atom."]}, "run_times": {"this_calculation": ["VASP, rVV10 single point, 10 runs (spin-polarised): from 22 s (4 atoms, 5×5×5 k-mesh, light settings) to 2.7 min (8 atoms, 384 k-points) on 16 vCPUs, summing to 12 min.", "VASP, rVV10 single point, 2 runs (16 atoms, 128 k-points, spin-polarised, light settings): 2.6 to 3.4 min each on 32 vCPUs (AMD EPYC).", "The learned potential PET-OMat, finite-difference Hessian to precondition DFT's relaxation, 7 runs: from 7 s (4 atoms) to 10 s (8 atoms) on 4 vCPUs (Intel Xeon), summing to 59 s.", "VASP, rVV10 relaxation, 7 runs (spin-polarised): from 2.5 min (4 atoms, 7×7×7 k-mesh, 3 steps) to 11 min (8 atoms, 245 k-points, 7 steps) on 16 vCPUs, summing to 41 min.", "VASP, rVV10 single point with band energies (8 atoms, 384 k-points, bands at 123 k-points, spin-polarised): 3.8 min on 16 vCPUs (AMD EPYC).", "Together these used 19 vCPU-hours."]}}